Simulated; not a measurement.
{"formula": "Ni5AlSi2", "space_group": "Pbam", "property": "orbital make-up of the electronic states", "method": {"name": "r²SCAN, with Löwdin's projections of the states", "program": "our DFT code", "known_error": "In our tests on 61 crystals, our DFT code and VASP agreed within 0.05 eV on a centre and 1 point on a share nine times in ten, but another choice of orbitals often changes a share by 10 to 60% of itself, and typically moves a centre by 0.1 eV, or by 0.3 for an early metal's d and 0.7 for a metal's p."}, "notes": ["Our DFT code projects the states on free atoms' orbitals, made orthogonal by Löwdin's method, and our own script averages over energy, so counts and shares are approximate.", "A shell's centre is the mean energy of the middle 80% of its filled states, over all its element's atoms, and its marks are the means around their 10% and 90% points. Its count includes its share of the bonds, so a formally empty shell has one too.", "Energies are from the Fermi level, and states are counted down to −12 eV, or −17 for Al 3p and Si 3p. A shell may have gaps between its marks, so its centre is a mean and needn't be a level. Weight in a distant band can pull a mark far out, and the centre too.", "Densities of states are of both spins, and are converged to about 5%, except beside narrow peaks and in dips. Those at the Fermi level are averaged over about 0.1 eV, so beside a steep edge they take in its tail.", "The rest of the states lies in shells that aren't named, such as most elements' outer s, or in no orbital, as between the atoms. Most metals' empty p shells aren't projected on, so their neighbours' counts and shares take in part of that weight."], "values": {"filled_shells": {"Ni 3d": {"electrons_per_atom": 8.9, "centre_eV": -2.44, "lower_mark_eV": -4.5, "upper_mark_eV": -1.0}, "Al 3p": {"electrons_per_atom": 2.5, "centre_eV": -5.16, "lower_mark_eV": -10.6, "upper_mark_eV": -1.6}, "Si 3p": {"electrons_per_atom": 3.0, "centre_eV": -5.16, "lower_mark_eV": -8.3, "upper_mark_eV": -1.6}}, "states_at_the_fermi_level_per_eV_per_atom": 0.48, "mean_states_per_eV_per_atom_in_ranges_from_the_fermi_level": {"−1.5 to 0 eV": 0.94, "−0.3 to 0 eV": 0.65, "0 to 0.3 eV": 0.48, "0 to 1.5 eV": 0.35}, "shares_at_the_fermi_level_percent": {"Ni 3d": 70, "Si 3p": 17, "Al 3p": 4, "the rest": 8}, "states_at_the_fermi_level_per_eV_per_atom_of_its_element": {"Ni 3d": 0.54, "Al 3p": 0.15, "Si 3p": 0.34}}, "structure": {"cell": {"a": 4.914, "b": 9.811, "c": 3.599}, "sites": [["Ni", "2a", 0, 0, 0], ["Ni", "4g", 0.0482, 0.257, 0], ["Ni", "4h", 0.2193, 0.6151, 0.5], ["Al", "2c", 0, 0.5, 0], ["Si", "4h", 0.1969, 0.8606, 0.5]], "relaxed_in": "r²SCAN", "starting_structure": "a calculated one from the Alexandria database"}, "ground_state": {"method": "r²SCAN", "program": "our DFT code", "energy_above_hull_meV_per_atom": 80, "magnetic_order": "none"}, "notes_on_the_results": {"notes": ["Within 1.5 eV of the Fermi level the density of states, per eV and atom and averaged over about 0.1 eV, is highest (2.45) at −1.45 eV. It stays above half of that from −2.43 to −1.12 eV, which reaches beyond those 1.5 eV. Within 1.5 eV of the Fermi level it is lowest (0.25) at +1.40 eV."]}, "run_times": {"this_property": ["Our DFT code, r²SCAN single point with density of states (16 atoms, 280 k-points, 1,764-point k-mesh for the density of states): 78 s on 16 vCPUs (Intel Xeon)."]}}